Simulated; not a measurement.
{"formula": "MgAs2I8", "space_group": "P-1", "property": "electric field gradients and quadrupole couplings", "method": {"name": "r²SCAN+rVV10", "program": "dft", "known_error": "In our tests on 74 crystals, 83 quadrupole couplings of various elements lay typically 10% from the measured ones, and within 25% four times in five, though small ones can be far off."}, "notes": ["The gradients are for atoms at rest. Vzz is the tensor's principal value of largest size. A coupling is the size of eQVzz/h, for the isotope's tabulated quadrupole moment Q (Stone, IAEA, INDC(NDS)-0833, 2021). A site's number counts its element's sites in the structure's order.", "Spin–orbit coupling is left out, which can move the gradients at and beside I. In our tests it moved some heavy elements' by next to nothing, and Bi's in Bi₂Se₃ by over half.", "The remaining notes are on the crystal's structure and ground state.", "The gap of a halide in r²SCAN+rVV10 is typically 25 to 35% too narrow, by our tests.", "With spin–orbit coupling a gap in r²SCAN+rVV10 is usually too narrow, so it needn't be nearer the real one than the gap without."], "caution": "Some of these results are doubtful; see the notes after them.", "values": {"sites": {"Mg": {"Vzz_1e21_V_per_m2": -0.71, "asymmetry": 0.85, "isotope": "25Mg", "quadrupole_coupling_size_MHz": 3.44, "highest_NQR_line_MHz": 0.932}, "As": {"Vzz_1e21_V_per_m2": -9.03, "asymmetry": 0.54, "isotope": "75As", "quadrupole_coupling_size_MHz": 67.9, "highest_NQR_line_MHz": 35.6}, "I1": {"Vzz_1e21_V_per_m2": 49.5, "asymmetry": 0.18, "Vzz_axis": "towards a neighbouring As", "isotope": "127I", "quadrupole_coupling_size_MHz": 824, "highest_NQR_line_MHz": 246}, "I2": {"Vzz_1e21_V_per_m2": 63.9, "asymmetry": 0.75, "Vzz_axis": "towards a neighbouring As", "isotope": "127I", "quadrupole_coupling_size_MHz": 1063, "highest_NQR_line_MHz": 293}, "I3": {"Vzz_1e21_V_per_m2": 87.1, "asymmetry": 0.03, "Vzz_axis": "towards a neighbouring As", "isotope": "127I", "quadrupole_coupling_size_MHz": 1450, "highest_NQR_line_MHz": 435}, "I4": {"Vzz_1e21_V_per_m2": -6.72, "asymmetry": 0.75, "Vzz_axis": "at 85° to its shortest bond (to Mg)", "isotope": "127I", "quadrupole_coupling_size_MHz": 112, "highest_NQR_line_MHz": 30.8}}}, "structure": {"cell": {"a": 4.161, "b": 9.869, "c": 9.915, "alpha": 94.71, "beta": 90.05, "gamma": 91.05}, "sites": [["Mg", "1a", 0, 0, 0], ["As", "2i", 0.4242, 0.2793, 0.7345], ["I", "2i", -0.0068, 0.7067, 0.0485], ["I", "2i", 0.0036, 0.7881, 0.4616], ["I", "2i", 0.468, 0.5377, 0.7149], ["I", "2i", 0.484, 0.9459, 0.7984]], "relaxed_in": "r²SCAN+rVV10", "starting_structure": "a calculated one from the Alexandria database"}, "ground_state": {"method": "r²SCAN+rVV10", "program": "dft", "energy_above_hull_meV_per_atom": 17, "magnetic_order": "none"}, "notes_on_the_results": {"notes": ["By Löwdin's projections, I1's p orbital along the axis of Vzz holds 1.47 electrons, and the two across it 1.86 each on average; I2's p orbital along the axis of Vzz holds 1.38 electrons, and the two across it 1.84 each on average; I3's p orbital along the axis of Vzz holds 1.28 electrons, and the two across it 1.92 each on average. These counts move charge from anions to cations, so they compare only between sites with like neighbours, and to about 0.03 electron. In our tests such counts followed large changes of a gradient, but not always those of about 10%.", "Where the asymmetry is near 1, Vzz's sign and axis say little.", "The remaining notes are on the crystal's structure and ground state.", "The crystal's relaxation moved far from the starting structure."]}, "run_times": {"this_property": ["r²SCAN+rVV10 single point with electric field gradients (11 atoms, 96 k-points): 16 s on 16 vCPUs (Intel Xeon).", "r²SCAN+rVV10 single point (11 atoms, 96 k-points): 27 s on 16 vCPUs (Intel Xeon).", "Together these used 11 vCPU-minutes."]}}